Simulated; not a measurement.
{"formula": "ZrVO4", "space_group": "I4_1/a", "property": "lattice thermal conductivity", "of": {"temperature_K": 300}, "method": {"name": "harmonic phonons by finite displacements in r²SCAN+U", "program": "Our DFT code for the forces and phonopy 4.13 for the interpolation, with our own scripts for the force constants and sums", "known_error": "In our tests of r²SCAN, 11 of 136 crystals with a measured structure had an imaginary mode, and in 7 crystals whose lowest mode was at 20i to 73i cm⁻¹, VASP's lay within 9 cm⁻¹ of it."}, "notes": ["Wavevectors q are in the reciprocal axes of the conventional cell.", "The remaining notes are on the crystal's structure and ground state.", "r²SCAN+U can choose the wrong magnetic order, or give one to a crystal that really has none.", "A U can give moments to a compound with one d electron that really has none, as it does the metal SrVO₃, and VO₂, whose ions really pair."], "caution": "Some of these results are doubtful; see the notes after them.", "values": {"conductivity_W_per_m_K": null}, "structure": {"origin_choice": 2, "cell": {"a": 4.93, "c": 10.532}, "sites": [["Zr", "4a", 0, 0.25, 0.125], ["V", "4b", 0, 0.25, 0.625], ["O", "16f", 0.1773, 0.0194, 0.2927]], "relaxed_in": "r²SCAN+U (U = 1 eV on V)", "starting_structure": "a calculated one from the Alexandria database"}, "ground_state": {"method": "r²SCAN+U", "program": "our DFT code", "energy_above_hull_meV_per_atom": 29, "magnetic_order": "ferromagnetic", "kind_of_order_is_decided_in_this_method": false}, "notes_on_the_results": {"notes": ["No conductivity was calculated, since the Boltzmann equation needs every phonon to be real.", "There are imaginary modes at 1 of the 4 wavevectors that were calculated. The lowest calculated mode is 73i cm⁻¹ at q = (1/2, 0, 1/2). It has 40% of its kinetic energy on O, 35% on V and 25% on Zr. O moves furthest. So the crystal would distort at 0 K, unless zero-point motion prevents it. Heat can make such a structure stable, which harmonic phonons can't show.", "The remaining notes are on the crystal's structure and ground state.", "Another structure of this formula, one from Alexandria in space group P2/c, lies 23 meV per atom below the crystal.", "The magnetic order is undecided, since the lowest states are too close to rank with confidence.", "The gap depends on the order: in r²SCAN+U and on the same k-points, another state, with opposed spins and no net moment, has a gap that is 0.26 eV wider."]}, "run_times": {"this_property": ["Our DFT code, r²SCAN+U single point, 43 runs (spin-polarised): from 8 s (12 atoms, 512 k-points) to 2.1 min (24 atoms, 256 k-points) on 16 vCPUs (AMD EPYC), summing to 58 min.", "Our DFT code, PBEsol+U single point, 5 runs (12 atoms, spin-polarised): from 5 s (36 k-points, light settings) to 12 s (288 k-points) on 4 vCPUs (AMD EPYC), summing to 38 s.", "Our DFT code, PBEsol+U search for the lowest filling of the orbitals, 2 runs (12 atoms, 3×3×3 k-mesh, spin-polarised, light settings): 4 to 17 s each on 4 vCPUs (AMD EPYC).", "Our DFT code, PBEsol+U relaxation (12 atoms, 144 k-points, spin-polarised, 6 steps): 9 s on 16 vCPUs (AMD EPYC).", "Our DFT code, PBEsol+U single point with band energies (12 atoms, 288 k-points, bands at 144 k-points, spin-polarised): 14 s on 16 vCPUs (AMD EPYC).", "Our DFT code, PBEsol+U single point with band energies (12 atoms, 288 k-points, bands at 3 k-points, spin-polarised): 12 s on 4 vCPUs (AMD EPYC).", "Our DFT code, PBEsol+U DFPT permittivity and Born charges with their ground state (12 atoms, 288 k-points, further k-points of its own for the field's response, spin-polarised): 36 s on 16 vCPUs (AMD EPYC).", "phonopy, phonon spectrum and thermal properties from given force constants (12 atoms): 8 s on 4 vCPUs (AMD EPYC).", "phonopy, phonon density of states from given force constants (12 atoms): 5 s on 4 vCPUs (AMD EPYC).", "Together these used 16 vCPU-hours."]}}